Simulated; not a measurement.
{"formula": "La3Pd2Au4", "space_group": "C2/m", "property": "plasma frequency and Fermi velocity", "method": {"name": "r²SCAN", "program": "The DFT code and BoltzTraP2 26.3.1", "known_error": "In our tests on 28 metals, its plasma frequencies missed the measured ones by 13% in the median and were mostly too high, most of all in the magnets Fe and FeSn, at 1.7 and 2.6 times the measured."}, "notes": ["BoltzTraP2 interpolated the bands from 5728 irreducible k-points. The sums over the Fermi surface are at 300 K, without spin–orbit coupling. The plasma frequency is Drude's, unscreened. All electrons are taken to have one mean free path λ, which isn't calculated. Correlations that make electrons heavier are left out."], "values": {"plasma_frequency_eV": 3.92, "rms_fermi_velocity_1e5_m_per_s": 4.69, "resistivity_times_mean_free_path_1e-16_ohm_m2": 16.3, "lowest_plasma_frequency_eV": 3.42, "highest_plasma_frequency_eV": 4.2, "resistivity_times_mean_free_path_along_best_axis_1e-16_ohm_m2": 14.6, "resistivity_times_mean_free_path_along_worst_axis_1e-16_ohm_m2": 21.3}, "structure": {"cell": {"a": 11.596, "b": 4.376, "c": 9.379, "beta": 115.75}, "sites": [["La", "2a", 0, 0, 0], ["La", "4i", 0.3226, 0, 0.3496], ["Pd", "4i", 0.3888, 0, 0.7327], ["Au", "4i", 0.0337, 0, 0.374], ["Au", "4i", 0.2745, 0, 0.9288]], "relaxed_in": "r²SCAN", "starting_structure": "a calculated one from the Alexandria database"}, "ground_state": {"method": "r²SCAN", "program": "dft", "energy_above_hull_meV_per_atom": 24, "magnetic_order": "none"}, "notes_on_the_results": {"notes": ["The plasma frequency is 4.20 eV along b, 4.10 at 16° from c and 3.42 at 16° from the normal to the bc plane, with a root mean square of 3.92. On their own k-mesh, these sums have 0.64 states per eV and atom at the Fermi level.", "The resistivity times λ is 14.6 × 10⁻¹⁶ Ω m² along b, 14.7 at 19° from c and 21.3 at 19° from the normal to the bc plane, with a harmonic mean of 16.3."]}, "run_times": {"this_property": ["r²SCAN single point with band energies, 15 runs (9 atoms, 240 k-points): from 16 s (bands at 112 k-points) to 45 s (bands at 955 k-points) on 16 vCPUs (AMD EPYC), summing to 8.5 min.", "BoltzTraP2, band interpolation and Boltzmann transport, 4 runs (9 atoms, 6 bands): from 4 s (112 irreducible k-points) to 17 s (2,017 irreducible k-points) on 4 vCPUs (Intel Xeon), summing to 32 s.", "BoltzTraP2, band interpolation and Boltzmann transport (9 atoms, 6 bands, 5,728 irreducible k-points): 78 s on 32 vCPUs (Intel Xeon).", "Together these used 3.0 vCPU-hours."]}}